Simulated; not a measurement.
{"formula": "Ra3Fe2CmO9", "space_group": "P-3m1", "property": "band gap", "method": {"name": "HSE06, without phonons or spin–orbit coupling, but for the values that name the coupling", "program": "dft", "known_error": "We have no test on such magnets, and in our tests on four magnetic dioxides of actinides HSE06 missed the measured gap by 0.3 eV on average."}, "notes": ["Whether the gap is direct is judged in the zone of the magnetic cell, which is twice as large as the crystal's primitive cell and folds its bands.", "HSE06 can hold up moments and open a false gap in a compound that is really a metal, as many with one d electron or a mixed valence are.", "That is with the moments along c, and is only an estimate, since a magnet's band edges may be other states in the two methods.", "The remaining notes are on the crystal's structure and ground state.", "Nearly all the compounds of Cm and Ra from which the hull is built are copies of like elements' compounds, so a missing competing phase is likelier than usual.", "r²SCAN+U can choose the wrong magnetic order, or give one to a crystal that really has none."], "caution": "The crystal's structure or ground state is in some doubt; see the notes after the results.", "structure": {"cell": {"a": 5.864, "c": 7.217}, "sites": [["Ra", "1a", 0, 0, 0], ["Ra", "2d", "1/3", "2/3", 0.3242], ["Fe", "2d", "1/3", "2/3", 0.8532], ["Cm", "1b", 0, 0, 0.5], ["O", "3e", 0.5, 0, 0], ["O", "6i", 0.1697, 0.8303, 0.6712]], "relaxed_in": "r²SCAN+U (U = 2.5 eV on Fe)", "starting_structure": "a guess, made by putting other elements into another crystal's structure, with its cell estimated from like compounds, by learned potentials and a fit to DFT's volumes"}, "values": {"band_gap_eV": 1.01, "gap_type": "direct", "least_direct_gap_eV": 1.01, "band_gap_with_spin_orbit_eV": 1.03, "sizes_of_the_largest_moments_within_atomic_spheres_μB": {"Cm": 5.24, "Fe": 3.86, "O": 0.18}}, "ground_state": {"method": "r²SCAN+U", "program": "dft", "energy_above_hull_meV_per_atom": 35, "band_gap_eV": 0.46, "band_gap_with_spin_orbit_eV": 0.48, "magnetic_order": "antiferromagnetic", "kind_of_order_is_decided_in_this_method": false}, "notes_on_the_results": {"notes": ["The gap with spin–orbit coupling is HSE06's, plus the 0.02 eV that the coupling adds to the gap in r²SCAN+U on this structure.", "The coupling changes the ground state's gap by at most a third, and on average narrows its direct gaps by under a third of the least one, so the bands are taken not to be inverted by it.", "The remaining notes are on the crystal's structure and ground state.", "The magnetic order is undecided, since a last start reached a state below the one that is given, and no other orders were tried there.", "Relaxed from bonds that are long and short in turn from ion to ion, which the starting structure's symmetry forbids, the crystal reaches a state with parallel spins that lies 14.5 meV per Fe or Cm atom below the state that is given. That shifts atoms by up to 0.38 Å, and the gain includes any tilts or other moves that come with it. So it would distort, and the values are the undistorted crystal's.", "The ground state's band edges weren't searched for again with spin–orbit coupling, so its gap with that may be too wide."]}, "run_times": {"this_property": ["HSE06 single point with band energies (30 atoms, 9 k-points, bands at 3 k-points, spin-polarised): 8.7 min on 32 vCPUs (Intel Xeon)."]}}